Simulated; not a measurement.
{"formula": "FeU2S5", "space_group": "C2/c", "property": "magnetic ordering temperature, exchange couplings and magnons", "method": {"name": "r²SCAN linear response, with a classical Monte Carlo", "program": "The DFT code and UppASD 6.0.2", "known_error": "On insulators it came within a fifth of the measured ordering temperature for 10 of 16 in our first test, but within a quarter for only 3 of 11 in a second, where it gave 0.5 to 5 times the measured one."}, "notes": ["The spins are turned slightly, with all the electrons free to relax, and the energy is mapped on E = −Σ J e·e over pairs of unit vectors, so a positive J favours parallel spins.", "The response is on a k-mesh of 100 points, with 172 empty bands and a smearing of 0.05 eV.", "The Curie–Weiss temperature is much rougher than an ordering temperature, and can have the wrong sign where couplings compete.", "For Cr, Mn, Fe and Ni, r²SCAN's couplings are about 1.1 to 1.7 times too strong (judging by Alaei et al., arXiv:2504.15764). Classical spins order too low, which partly hides that in the temperature.", "The remaining notes are on the crystal's structure and ground state.", "A partly filled 5f shell has several states in r²SCAN, and a calculation can end in one that is up to 0.1 eV per atom above the lowest, with another gap and another ranking of the magnetic orders.", "The ground state's moments on uranium are the spins alone, without the orbital moments that spin–orbit coupling brings. The real moments on uranium, and their order, may be quite different, or they may vanish.", "r²SCAN puts the filled 5f levels of uranium too high and the empty ones too low, so the real gap may be much wider than r²SCAN's.", "With spin–orbit coupling a gap in r²SCAN is usually too narrow, so it needn't be nearer the real one than the gap without.", "r²SCAN can choose the wrong magnetic order, or give one to a crystal that really has none."], "structure": {"cell": {"a": 14.809, "b": 6.376, "c": 6.993, "beta": 97.69}, "sites": [["Fe", "4c", 0.25, 0.25, 0], ["U", "8f", 0.1062, 0.2202, 0.583], ["S", "4e", 0, 0.075, 0.25], ["S", "8f", 0.0918, 0.3796, 0.9307], ["S", "8f", 0.2193, 0.0758, 0.3112]], "relaxed_in": "r²SCAN", "starting_structure": "a calculated one from the Materials Project"}, "values": {"neel_temperature_K": null}, "ground_state": {"method": "r²SCAN", "program": "dft", "energy_above_hull_meV_per_atom": 0, "magnetic_order": "antiferromagnetic"}, "notes_on_the_results": {"notes": ["Because of the f moments of U, none of the figures below is given as a value.", "In this calculation it is an insulator. Its spins are Fe 3.87 and U 2.07 μB, with what they induce around them. Spin–orbit coupling is left out, and the functional describes the f moments of U badly, so what follows may be far from the truth.", "The chief couplings in meV, each with the first atom's number of such neighbours and how their spins lie: Fe–U −20.4 (2 at 3.38 Å, opposed), −1.4 (2 at 3.77 Å, parallel), +0.45 (2 at 4.08 Å, parallel), −1.3 (2 at 4.85 Å, opposed); U–U +1.1 (1 at 4.16 Å, opposed), +3.5 (1 at 4.26 Å, parallel), +1.2 (2 at 5.00 Å, opposed); Fe–Fe −19.2 (4 at 4.73 Å, opposed). They are chosen by strength, number and nearness, and the strongest left out is Fe–Fe −2.3 (2 at 7.75 Å, opposed).", "All of one atom's couplings add up to: Fe +127, U +22.2 meV. In such a sum each counts as positive where it favours this order. The model fades them out between 7 and 14 Å, and each sum is of the faded ones, though the chief couplings are given whole. In the model, parallel spins lie 51 meV per spin above this order, with the structure held.", "In the model this order is stable against every small turn, so no spiral, canting or other order lies lower.", "In a classical Monte Carlo (UppASD) it orders at 212 K, against 364 K in mean field. The Curie–Weiss temperature is −285 K.", "Magnons, by UppASD's linear spin-wave theory without anisotropy: their band is 64 meV wide, and long waves travel at 6.8 km/s in the fastest direction and 3.7 in the slowest.", "With the same couplings, quantum spins that all had one S would have mean-field and Curie–Weiss temperatures (S + 1)/S times as large as these classical ones. But the model's moments differ in size, and if the real spins do too, no such factor holds."]}, "run_times": {"this_property": ["r²SCAN single point (16 atoms, 50 k-points, spin-polarised, light settings): 49 s on 16 vCPUs (AMD EPYC).", "r²SCAN single point with exchange couplings (16 atoms, 100 k-points, spin-polarised): 19 min on 16 vCPUs (AMD EPYC).", "UppASD, classical Heisenberg Monte Carlo temperature scan with the model's ground state and spin waves (6 spins and 632 couplings per cell, supercells of some thousands of spins): 17 s on 16 vCPUs (Intel Xeon).", "Together these used 5.3 vCPU-hours."]}}